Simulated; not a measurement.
{"formula": "YCuSe2", "space_group": "P2/m", "property": "relaxed structure and formation energy", "method": {"name": "r²SCAN", "program": "dft", "known_error": "On compounds other than oxides and halides in our tests, it missed measured formation enthalpies by 0.06 eV per atom and volumes by 1.6% on average. Its competing phases and elements may have used any of our builds. Put on one zero, their energies agreed within 0.13 meV per atom in nine of ten, but about one magnetic run in fifty ended in another state."}, "notes": ["A learned potential took the relaxation's first steps, and DFT finished it. No distortion of lower symmetry was looked for, except any that an order of spins or orbitals brings, so the crystal may be unstable against one.", "The hull is built from a list of measured and predicted phases of these elements, in the same method. Most of those were relaxed by a learned potential and then loosely by DFT, which in a few left the potential's cell as it was.", "In our tests the cohesive energies of 22 transition metals missed by 0.4 eV per atom on average, and a compound carries its elements' errors in proportion.", "A label such as Y1 counts that element's sites, in the structure's order.", "The formation energy is relative to hcp Y (ferromagnetic in r²SCAN, unlike the real metal; the moments lower that metal by about 40 meV per Y atom), fcc Cu and trigonal Se.", "r²SCAN puts Cu's and Ag's filled d levels too high, so such a compound's gap is typically 0.6 to 1.1 eV too narrow, and can close."], "structure": {"cell": {"a": 6.448, "b": 4.07, "c": 7.048, "beta": 91.22}, "sites": [["Y", "1a", 0, 0, 0], ["Y", "1f", 0, 0.5, 0.5], ["Cu", "2m", 0.3663, 0, 0.3397], ["Se", "2m", 0.2532, 0, 0.6718], ["Se", "2n", 0.2557, 0.5, 0.1711]], "relaxed_in": "r²SCAN", "before_relaxation": {"source": "a calculated one from the Alexandria database", "space_group": "P2/m", "cell": {"a": 6.485, "b": 4.094, "c": 7.076, "beta": 91.25}, "sites": [["Y", "1a", 0, 0, 0], ["Y", "1f", 0, 0.5, 0.5], ["Cu", "2m", 0.3627, 0, 0.34], ["Se", "2m", 0.2539, 0, 0.6732], ["Se", "2n", 0.2562, 0.5, 0.1695]]}}, "values": {"formation_energy_eV_per_atom": -1.426, "energy_above_hull_meV_per_atom": 7, "cohesive_energy_eV_per_atom": 4.69, "band_gap_eV": 1.04, "gap_is_direct": false, "least_direct_gap_eV": 1.41, "density_g_per_cm3": 5.57, "volume_Å3_per_atom": 23.11, "magnetic_order": "none", "dimensions_of_bonding": 3, "is_polar": false, "nearest_neighbours_Å": {"Cu–Se": 2.45, "Y–Se": 2.86}, "neighbours": {"Y1": "6 Se (2 at 2.86 and 4 at 2.87 Å) [YSe₆ octahedron]", "Y2": "6 Se (4 at 2.86 and 2 at 2.87 Å) and 4 Cu at 3.33 Å [YSe₆ octahedron]", "Cu": "4 Se (2 at 2.45, 1 at 2.46 and 1 at 2.47 Å), 1 Cu at 2.81 Å and 3 Y at 3.33 Å [CuSe₄ tetrahedron, angles 105 to 112°]", "Se1": "2 Cu at 2.46 and 2.47 Å (70° apart) and 3 Y at 2.86 Å", "Se2": "2 Cu at 2.45 Å (112° apart) and 3 Y at 2.87 Å"}, "lowest_mixture_of_other_formulas": [{"formula": "Y2Se3", "space_group": "Fddd", "share_of_atoms": 0.625, "formation_energy_eV_per_atom": -2.198, "structure_is_from": "the Materials Project"}, {"formula": "Cu3Se2", "space_group": "P-42_1m", "share_of_atoms": 0.312, "formation_energy_eV_per_atom": -0.191, "structure_is_from": "the Materials Project"}, {"formula": "Cu", "share_of_atoms": 0.062}], "energy_above_that_mixture_meV_per_atom": 7}, "measured": ["Measured on CuYSe2 (trigonal, P-3): density 5.57 g/cm³ (X-ray)."], "notes_on_the_results": {"notes": ["Through its 6 Se, Y1 shares edges with 6 Y and 2 Cu, and corners with 8 Cu. Through its 6 Se, Y2 shares edges with 6 Y and 4 Cu, and corners with 4 Cu. Through its 4 Se, Cu shares edges with 3 Y and 1 Cu, and corners with 6 Y and 2 Cu (Cu–Se–Cu 112°).", "Another structure of this formula, one built by analogy with a form of CuScSe₂, in space group C2/m, lies 4 meV per atom below the crystal, which counts as a tie, and has nearly the same volume.", "The relaxed crystal is itself among the listed phases, one built by analogy.", "No moments survive from a start with parallel spins.", "The band gap is indirect, from Γ to the zone-boundary point k = (0.5, 0.5, −0.5). The least direct gap lies at Γ. Here k is in the reciprocal axes of the conventional cell."]}, "run_times": {"relaxation_and_ground_state": ["The learned potential PET-MAD, first guess at the structure, which DFT may not use (8 atoms): 13 s on 4 vCPUs (AMD EPYC).", "r²SCAN single point, 2 runs (8 atoms): 12 s (48 k-points, spin-polarised) and 17 s (216 k-points) on 4 vCPUs (AMD EPYC).", "r²SCAN relaxation (8 atoms, 48 k-points, 5 steps): 12 s on 4 vCPUs (AMD EPYC).", "r²SCAN single point with band energies, 2 runs (8 atoms, 48 k-points): 13 s (bands at 20 k-points) and 23 s (bands at 117 k-points) on 4 vCPUs (AMD EPYC).", "Together these used 6.0 vCPU-minutes."]}}